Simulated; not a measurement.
{"series": "Responses to fields and strains: Fluorite oxides with 1 Mg on cation sites and 1 anion vacancy, in a cell of 32 formula units, as a (111) film at -1% strain", "what_changes": "the host", "about": "These values are gathered from the members' own records, and the series may have further members that aren't given here. A pair of members is compared in the methods that have both. The methods disagree on it if two put it in opposite orders, each by more than any stated margin, and it's otherwise too close to tell if one is within that margin. Signs are counted likewise. A percentage is null where the mean size is within the margin. Agreement between methods doesn't show that they're right.", "quantities": [{"quantity": "the polar phase's static permittivity normal to the film", "methods_and_checks": ["DFT, for one domain at 0 K, from structures that the learned potential PET-MAD proposed. Each functional has its own relaxations. Against measurements, the static permittivity of stress-free cells in r²SCAN+rVV10 had errors of −31 to +145% (8 values) in HfO2 and its alloys and −11 to +27% (6 values) in ZrO2 and its alloys."], "members": [{"member": "Hf0.5Zr0.5O2", "r²SCAN+rVV10": 23.2, "r²SCAN": 23.9, "PBEsol": 24.5, "LDA": 23.1}, {"member": "HfO2", "r²SCAN+rVV10": 21.1, "r²SCAN": 21.8, "PBEsol": 22.5, "LDA": 21.3}, {"member": "ZrO2", "r²SCAN+rVV10": 25.3, "r²SCAN": 26.1, "PBEsol": 26.6, "LDA": 24.9}], "agreement": {"margin": 0.2, "all methods": {"on_each_member's_sign": {"agree": 3, "disagree": 0}, "on_each_pair's_order": {"agree": 3, "disagree": 0}}, "r²SCAN against r²SCAN+rVV10": {"on_each_member's_sign": {"agree": 3, "disagree": 0}, "on_each_pair's_order": {"agree": 3, "disagree": 0}, "mean_difference": 0.733, "mean_absolute_difference_as_percent_of_the_mean_size": 3.2, "mean_absolute_difference_in_changes_between_members_as_percent_of_their_mean_size": 2.4}, "PBEsol against r²SCAN+rVV10": {"on_each_member's_sign": {"agree": 3, "disagree": 0}, "on_each_pair's_order": {"agree": 3, "disagree": 0}, "mean_difference": 1.33, "mean_absolute_difference_as_percent_of_the_mean_size": 5.7, "mean_absolute_difference_in_changes_between_members_as_percent_of_their_mean_size": 2.4}, "LDA against r²SCAN+rVV10": {"on_each_member's_sign": {"agree": 3, "disagree": 0}, "on_each_pair's_order": {"agree": 3, "disagree": 0}, "mean_difference": -0.1, "mean_absolute_difference_as_percent_of_the_mean_size": 1.0, "mean_absolute_difference_in_changes_between_members_as_percent_of_their_mean_size": 14.3}}}, {"quantity": "the polar phase's e33, in C/m²", "methods_and_checks": ["DFT, for one domain at 0 K, from structures that the learned potential PET-MAD proposed. Each functional has its own relaxations. Signs are for an axis along the polarisation, as counted from the fluorite structure. This quantity wasn't checked against measurements in HfO2 or ZrO2."], "members": [{"member": "Hf0.5Zr0.5O2", "r²SCAN+rVV10": -1.53, "r²SCAN": -1.36, "PBEsol": -1.45, "LDA": -1.68}, {"member": "HfO2", "r²SCAN+rVV10": -1.4, "r²SCAN": -1.26, "PBEsol": -1.35, "LDA": -1.51}, {"member": "ZrO2", "r²SCAN+rVV10": -1.71, "r²SCAN": -1.51, "PBEsol": -1.61, "LDA": -1.9}], "agreement": {"margin": 0.015, "all methods": {"on_each_member's_sign": {"agree": 3, "disagree": 0}, "on_each_pair's_order": {"agree": 3, "disagree": 0}}, "r²SCAN against r²SCAN+rVV10": {"on_each_member's_sign": {"agree": 3, "disagree": 0}, "on_each_pair's_order": {"agree": 3, "disagree": 0}, "mean_difference": 0.17, "mean_absolute_difference_as_percent_of_the_mean_size": 11.0, "mean_absolute_difference_in_changes_between_members_as_percent_of_their_mean_size": 19.4}, "PBEsol against r²SCAN+rVV10": {"on_each_member's_sign": {"agree": 3, "disagree": 0}, "on_each_pair's_order": {"agree": 3, "disagree": 0}, "mean_difference": 0.0767, "mean_absolute_difference_as_percent_of_the_mean_size": 5.0, "mean_absolute_difference_in_changes_between_members_as_percent_of_their_mean_size": 16.1}, "LDA against r²SCAN+rVV10": {"on_each_member's_sign": {"agree": 3, "disagree": 0}, "on_each_pair's_order": {"agree": 3, "disagree": 0}, "mean_difference": -0.15, "mean_absolute_difference_as_percent_of_the_mean_size": 9.7, "mean_absolute_difference_in_changes_between_members_as_percent_of_their_mean_size": 25.8}}}, {"quantity": "the polar phase's d33 with its plane clamped, in pm/V", "methods_and_checks": ["DFT, for one domain at 0 K, from structures that the learned potential PET-MAD proposed. Each functional has its own relaxations. Signs are for an axis along the polarisation, as counted from the fluorite structure. This quantity wasn't checked against measurements in HfO2 or ZrO2."], "members": [{"member": "Hf0.5Zr0.5O2", "r²SCAN+rVV10": -2.47, "r²SCAN": -2.79, "PBEsol": -2.42, "LDA": -2.05}, {"member": "HfO2", "r²SCAN+rVV10": -2.03, "r²SCAN": -2.33, "PBEsol": -2.06, "LDA": -1.7}, {"member": "ZrO2", "r²SCAN+rVV10": -2.8, "r²SCAN": -3.15, "PBEsol": -2.7, "LDA": -2.31}], "agreement": {"margin": 0.05, "all methods": {"on_each_member's_sign": {"agree": 3, "disagree": 0}, "on_each_pair's_order": {"agree": 3, "disagree": 0}}, "r²SCAN against r²SCAN+rVV10": {"on_each_member's_sign": {"agree": 3, "disagree": 0}, "on_each_pair's_order": {"agree": 3, "disagree": 0}, "mean_difference": -0.323, "mean_absolute_difference_as_percent_of_the_mean_size": 13.3, "mean_absolute_difference_in_changes_between_members_as_percent_of_their_mean_size": 6.5}, "PBEsol against r²SCAN+rVV10": {"on_each_member's_sign": {"agree": 3, "disagree": 0}, "on_each_pair's_order": {"agree": 3, "disagree": 0}, "mean_difference": 0.04, "mean_absolute_difference_as_percent_of_the_mean_size": 2.5, "mean_absolute_difference_in_changes_between_members_as_percent_of_their_mean_size": 16.9}, "LDA against r²SCAN+rVV10": {"on_each_member's_sign": {"agree": 3, "disagree": 0}, "on_each_pair's_order": {"agree": 3, "disagree": 0}, "mean_difference": 0.413, "mean_absolute_difference_as_percent_of_the_mean_size": 17.0, "mean_absolute_difference_in_changes_between_members_as_percent_of_their_mean_size": 20.8}}}, {"quantity": "the tetragonal phase's static permittivity normal to the film, with its fourfold axis at about 55° to the film's normal", "methods_and_checks": ["DFT, for one domain at 0 K, from structures that the learned potential PET-MAD proposed. Each functional has its own relaxations. Against measurements, the static permittivity of stress-free cells in r²SCAN+rVV10 had errors of −31 to +145% (8 values) in HfO2 and its alloys and −11 to +27% (6 values) in ZrO2 and its alloys."], "members": [{"member": "Hf0.5Zr0.5O2", "note": "In every method the tetragonal cell has distorted with the cell's own period, and only 52 to 70% of the Hf and Zr that could have eight bonds keep them. That can halve its permittivity.", "r²SCAN+rVV10": 37.6, "r²SCAN": 36.8, "PBEsol": 38.5, "LDA": 55.1}, {"member": "HfO2", "note": "In every method the tetragonal cell has distorted with the cell's own period, and only 41 to 44% of the Hf and Zr that could have eight bonds keep them. That can halve its permittivity.", "r²SCAN+rVV10": 29.5, "r²SCAN": 30.1, "PBEsol": 30.8, "LDA": 30.0}, {"member": "ZrO2", "r²SCAN+rVV10": 61.3, "r²SCAN": 79.3, "PBEsol": 66.5, "LDA": 44.6}], "agreement": {"margin": 0.4, "all methods": {"on_each_member's_sign": {"agree": 3, "disagree": 0}, "on_each_pair's_order": {"agree": 2, "disagree": 1}}, "r²SCAN against r²SCAN+rVV10": {"on_each_member's_sign": {"agree": 3, "disagree": 0}, "on_each_pair's_order": {"agree": 3, "disagree": 0}, "mean_difference": 5.93, "mean_absolute_difference_as_percent_of_the_mean_size": 15.1, "mean_absolute_difference_in_changes_between_members_as_percent_of_their_mean_size": 59.1}, "PBEsol against r²SCAN+rVV10": {"on_each_member's_sign": {"agree": 3, "disagree": 0}, "on_each_pair's_order": {"agree": 3, "disagree": 0}, "mean_difference": 2.47, "mean_absolute_difference_as_percent_of_the_mean_size": 5.8, "mean_absolute_difference_in_changes_between_members_as_percent_of_their_mean_size": 13.5}, "LDA against r²SCAN+rVV10": {"on_each_member's_sign": {"agree": 3, "disagree": 0}, "on_each_pair's_order": {"agree": 2, "disagree": 1}, "mean_difference": 0.433, "mean_absolute_difference_as_percent_of_the_mean_size": 27.0, "mean_absolute_difference_in_changes_between_members_as_percent_of_their_mean_size": 107.5}}}, {"quantity": "the monoclinic phase's static permittivity normal to the film, with its long axis (when stress-free) at about 55° to the film's normal, its twofold axis at about 55° to the film's normal and the normal within its acute angle", "methods_and_checks": ["DFT, for one domain at 0 K, from structures that the learned potential PET-MAD proposed. Each functional has its own relaxations. Against measurements, the static permittivity of stress-free cells in r²SCAN+rVV10 had errors of −31 to +145% (8 values) in HfO2 and its alloys and −11 to +27% (6 values) in ZrO2 and its alloys."], "members": [{"member": "Hf0.5Zr0.5O2", "note": "In every method the monoclinic cell lies 32 to 40% of the way from the pure phase to the tetragonal phase, so its permittivity can be far from an undistorted one's.", "r²SCAN+rVV10": 21.5, "r²SCAN": 21.2, "PBEsol": 21.7, "LDA": 22.2}, {"member": "HfO2", "note": "In every method the monoclinic cell lies 26 to 29% of the way from the pure phase to the tetragonal phase, so its permittivity can be far from an undistorted one's.", "r²SCAN+rVV10": 19.5, "r²SCAN": 19.7, "PBEsol": 20.2, "LDA": 19.4}, {"member": "ZrO2", "note": "In every method the monoclinic cell lies 36 to 45% of the way from the pure phase to the tetragonal phase, so its permittivity can be far from an undistorted one's.", "r²SCAN+rVV10": 24.1, "r²SCAN": 23.6, "PBEsol": 24.7}], "agreement": {"margin": 0.2, "all methods": {"on_each_member's_sign": {"agree": 3, "disagree": 0}, "on_each_pair's_order": {"agree": 3, "disagree": 0}}, "r²SCAN against r²SCAN+rVV10": {"on_each_member's_sign": {"agree": 3, "disagree": 0}, "on_each_pair's_order": {"agree": 3, "disagree": 0}, "mean_difference": -0.2, "mean_absolute_difference_as_percent_of_the_mean_size": 1.5, "mean_absolute_difference_in_changes_between_members_as_percent_of_their_mean_size": 15.2}, "PBEsol against r²SCAN+rVV10": {"on_each_member's_sign": {"agree": 3, "disagree": 0}, "on_each_pair's_order": {"agree": 3, "disagree": 0}, "mean_difference": 0.5, "mean_absolute_difference_as_percent_of_the_mean_size": 2.3, "mean_absolute_difference_in_changes_between_members_as_percent_of_their_mean_size": 10.9}, "LDA against r²SCAN+rVV10": {"on_each_member's_sign": {"agree": 2, "disagree": 0}, "on_each_pair's_order": {"agree": 1, "disagree": 0}, "mean_difference": 0.3, "mean_absolute_difference_as_percent_of_the_mean_size": 2.0, "mean_absolute_difference_in_changes_between_members_as_percent_of_their_mean_size": 40.0}}}]}